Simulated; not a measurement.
{"formula": "CuScTiS4", "space_group": "Imma", "property": "dielectric response", "method": {"name": "r²SCAN perturbation theory, at 0 K", "program": "dft", "known_error": "In our tests against measurements, in r²SCAN, electronic permittivities were typically 5% off (81 crystals)."}, "notes": ["HSE06, or a U, can also open a gap in a crystal that is really a metal, and an insulator's response then doesn't apply to it.", "The remaining notes are on the crystal's structure and ground state.", "r²SCAN puts Cu's and Ag's filled d levels too high, so such a compound's gap is typically 0.6 to 1.1 eV too narrow, and can close."], "caution": "Some of these results are doubtful; see the notes after them.", "structure": {"cell": {"a": 7.133, "b": 7.26, "c": 10.209}, "sites": [["Cu", "4e", 0, 0.25, 0.6242], ["Sc", "4a", 0, 0, 0], ["Ti", "4c", 0.25, 0.25, 0.25], ["S", "8h", 0, 0.015, 0.2517], ["S", "8i", 0.2489, 0.25, 0.0122]], "relaxed_in": "r²SCAN", "starting_structure": "a calculated one from the Alexandria database"}, "values": {"static_permittivity": null, "electronic_permittivity": null, "ionic_permittivity": null, "refractive_index": null, "principal_refractive_indices": null, "birefringence": null, "reflectance_below_the_gap": null, "electronic_polarisability_Å3_per_formula_unit": null, "static_permittivity_tensor": null, "electronic_permittivity_tensor": null, "born_charges_e": null, "infrared_active_frequencies_cm-1": null, "permittivity_that_each_adds": null, "other_optical_frequencies_cm-1": null, "highest_polar_longitudinal_frequency_cm-1": null}, "ground_state": {"method": "r²SCAN", "program": "dft", "energy_above_hull_meV_per_atom": 0, "magnetic_order": "none"}, "notes_on_the_results": {"notes": ["No permittivity is given. In r²SCAN the crystal has no gap, so it screens a steady field completely.", "The crystal has no gap in r²SCAN, and a separate run found one of 0.33 eV in HSE06."]}}